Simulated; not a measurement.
{"formula": "TlOsOBr4", "space_group": "C2/m", "property": "Mössbauer parameters", "of": {"nucleus": "189Os"}, "method": {"name": "r²SCAN+rVV10", "program": "dft", "known_error": "These runs use's own PAW data, which differ from the ground state's."}, "notes": ["The parameters are for atoms at rest. Velocities are for the γ ray of 36.2 keV. The coupling is eQVzz, for the ground level's tabulated quadrupole moment Q of +860 mb (Stone, IAEA, INDC(NDS)-0833, 2021).", "The isomer shift is against a source of ¹⁸⁹Ir, from the density at the nucleus by a straight line that is fitted to the measured shifts of 5 sites. So few sites, none of them in an alloy, make the known error itself unsure, and three of them are complex ions, which we calculated in salts of our own choice. We haven't compared this nucleus's calculated couplings with measured ones.", "Spin–orbit coupling is left out, which can move the gradients at and beside Tl and Os. In our tests it moved some heavy elements' by next to nothing, and Bi's in Bi₂Se₃ by over half."], "values": {"sites": {"Os": {"isomer_shift_mm_per_s": 0.46, "quadrupole_coupling_mm_per_s": -11.91, "Vzz_1e21_V_per_m2": -16.7, "asymmetry": 0.22, "Vzz_axis": "along b (towards a neighbouring O)"}}}, "structure": {"cell": {"a": 12.767, "b": 3.702, "c": 7.589, "beta": 108.07}, "sites": [["Tl", "2a", 0, 0, 0], ["Os", "2d", 0, 0.5, 0.5], ["O", "2c", 0, 0, 0.5], ["Br", "4i", 0.353, 0, 0.1899], ["Br", "4i", 0.3591, 0, 0.6661]], "relaxed_in": "r²SCAN+rVV10", "starting_structure": "a calculated one, made by putting other elements into a structure from the Materials Project or the Crystallography Open Database and relaxing it with the learned potential PET-OMat"}, "ground_state": {"method": "r²SCAN+rVV10", "program": "dft", "energy_above_hull_meV_per_atom": 0, "magnetic_order": "none"}, "notes_on_the_results": {"notes": ["By Löwdin's projections in the DFT code, Os's d orbitals hold 6.30 electrons, and dxy + dx²−y² − (dxz + dyz)/2 − dz² is +0.71, with z along the axis of Vzz. These counts move charge from anions to cations, so they compare only between sites with like neighbours, and to about 0.03 electron. A positive imbalance makes Vzz more positive, but uneven p orbitals, which aren't counted, often outweigh it."]}, "run_times": {"this_property": ["r²SCAN+rVV10 single point with electric field gradients (7 atoms, 2,400 k-points): 84 s on 4 vCPUs (Intel Xeon).", "r²SCAN+rVV10 single point with electric field gradients on a coarser k-mesh as a check (7 atoms, 1,152 k-points): 75 s on 4 vCPUs (Intel Xeon).", "r²SCAN+rVV10 single point (7 atoms, 525 k-points): 9 s on 16 vCPUs (AMD EPYC).", "Together these used 13 vCPU-minutes."]}}